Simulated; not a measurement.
{"formula": "WFeB", "space_group": "Pnma", "property": "dilute substitutional solute", "of": {"solute": "Cr"}, "method": {"name": "r²SCAN supercell, relaxed in a fixed cell and corrected for its strain", "program": "dft", "known_error": "In pure non-magnetic metals, plain r²SCAN missed 22 measured heats of solution by 0.13 eV on average and up to 0.5, 32 changes of volume by 0.6 Å³ and up to 3.8, with transition metals' the worst, and 18 bindings with a vacancy by 0.07 eV and up to 0.2, and all three heats at saturation were 0.3 to 0.7 eV too high; no compound was checked; no magnet was checked in this functional."}, "notes": ["One atom of Cr took the place of one of Fe or W or B in an antiferromagnetic supercell of 72 atoms that repeats every 9.4 Å, and the atoms were relaxed in the fixed cell. Each of three unlike sites was calculated.", "The values leave out spin–orbit coupling.", "The remaining notes are on the crystal's structure and ground state.", "r²SCAN puts the magnetic metals Cr, Fe and Co too low in energy beside many of their compounds, so one that has been made can seem unstable, most of all where that element is among its competing phases.", "r²SCAN can give a metal moments that are too large, or that the real one lacks, and can choose the wrong order."], "structure": {"cell": {"a": 5.798, "b": 3.145, "c": 6.884}, "sites": [["W", "4c", 0.0321, 0.25, 0.1695], ["Fe", "4c", 0.1398, 0.25, 0.5589], ["B", "4c", 0.2624, 0.25, 0.865]], "relaxed_in": "r²SCAN", "starting_structure": "a calculated one from the Materials Project"}, "values": {"replaces": "Fe", "heat_of_solution_from_its_element_eV": 0.14, "chemical_potential_of_the_replaced_atom_for_that_heat_from_its_element_eV": 0.0, "heat_of_solution_at_saturation_eV": 0.14, "change_of_volume_Å3_per_solute_atom": 1.2, "solute_moment_μB": 0.9}, "ground_state": {"method": "r²SCAN", "program": "dft", "energy_above_hull_meV_per_atom": 14, "magnetic_order": "antiferromagnetic"}, "notes_on_the_results": {"notes": ["Its heat of solution on Fe is 0.14 eV, counted from antiferromagnetic bcc Cr (space group Im-3m). That is for the growth of the host that favours the solute most, with a chemical potential, counted from the element at 0 K, of 0.00 eV for Fe, in equilibrium with elemental Fe. The heat would be 0.26 eV on W and 2.61 eV on B, in the growth that favours each. So those differences needn't be site preferences. The Cr prefers the site of Fe to that of W by 0.12 eV where the host is grown poorest in Fe or W, and the site of Fe to that of W by 0.34 eV where it is poorest in B. None of the compounds of Cr that were calculated would form first in that growth, so the heat at saturation is the same. The higher the heat at saturation, the less dissolves. r²SCAN puts the magnetic metal Cr too low in energy beside many of its compounds, so a heat that is counted from it may be some tenths of an eV too high, above all where the solute loses its moment.", "With the Cr on Fe, relaxing moves the nearest atoms: 4 B by under 0.01 Å on average; 2 Fe by 0.02 Å outwards. The Cr stays on the site, and as nearest neighbours has 4 B at 2.15 to 2.23 Å and 2 Fe at 2.42 Å. By the cell's stress and the host's bulk modulus, each atom of Cr would swell the crystal by 1.2 Å³, or 12% of a mean atom's volume. The Cr has a moment of 0.93 μB. A real solute's may fluctuate or be screened, which this calculation can't show, and its size and heat depend on it. The cell has a net moment of 0.92 μB, against the solute's.", "On W the Cr would change the volume by −2.4 Å³, has a moment of 1.95 μB, and has 5 B at 2.30 to 2.50 Å and 6 Fe at 2.57 to 2.75 Å. On B it would change the volume by +8.1 Å³, has a moment of 0.38 μB, and has 4 Fe at 2.23 to 2.35 Å and 5 W at 2.42 to 2.52 Å.", "No site between the atoms was calculated. Each cell was relaxed again after the Cr had been pushed 0.3 Å off its place, so that no symmetry could hold it. That gained no more than 0.02 eV. A lower form may still have been missed. Zero-point motion and the entropy of vibrations are left out."]}, "run_times": {"this_property": ["Choice of a supercell: 2 s on 16 vCPUs (AMD EPYC).", "r²SCAN single point (12 atoms, 1,296 k-points, spin-polarised): 5 s on one H100 GPU.", "r²SCAN single point, 11 runs (spin-polarised): from 57 s (12 atoms, 1,296 k-points) to 18 min (72 atoms, 6×6×6 k-mesh) on 16 vCPUs, summing to 55 min.", "r²SCAN relaxation in a fixed cell, 9 runs (72 atoms, 24 k-points, spin-polarised): from 2.0 min (4 steps) to 3.1 min (6 steps) on 16 vCPUs (AMD EPYC), summing to 24 min.", "Together these used 21 vCPU-hours and 5 s of an H100.", "Its runs, timed or not, include those on the perfect crystal, but not any shared ones behind its elements' energies and its competing phases."]}}